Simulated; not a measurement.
{"formula": "Cd3BeTe4", "space_group": "I-42m", "property": "self-trapping of a carrier as a small polaron", "of": {"carrier": "electron"}, "method": {"name": "r²SCAN+rVV10 supercell at one k-point, searched from several distortions in PBEsol, with the carrier's self-interaction avoided by taking its energy from an orbital of the distorted, neutral cell and its forces from a run with a twentieth of it", "program": "VASP 6.6.1, with our DFT code for the permittivities", "known_error": "In 34 cases in oxides and halides, of which only three were free holes, it agreed with measurement on whether a carrier traps itself."}, "notes": ["A starting distortion around a single atom was calculated for Cd, and for no other element.", "The values leave out spin–orbit coupling.", "The remaining notes are on the crystal's structure and ground state.", "The gap in r²SCAN+rVV10 is typically 20 to 30% too narrow, by our tests.", "With spin–orbit coupling a gap in r²SCAN+rVV10 is usually too narrow, so it needn't be nearer the real one than the gap without."], "values": {"trapping_energy_eV": 0.0}, "structure": {"cell": {"a": 6.305, "c": 12.496}, "sites": [["Cd", "2a", 0, 0, 0], ["Cd", "4d", 0, 0.5, 0.25], ["Be", "2b", 0, 0, 0.5], ["Te", "8i", 0.2248, 0.2248, 0.3857]], "relaxed_in": "r²SCAN+rVV10", "starting_structure": "a calculated one from the Alexandria database"}, "ground_state": {"method": "r²SCAN+rVV10", "program": "our DFT code", "energy_above_hull_meV_per_atom": 15, "magnetic_order": "none"}, "notes_on_the_results": {"notes": ["The supercell has 48 atoms, and its images lie 11.8 Å apart. In that cell, at one mean-value k-point, away from Γ, VASP relaxed two starting distortions with PBEsol, in which none bound the electron, and then the likeliest of them with r²SCAN+rVV10. In r²SCAN+rVV10, at that k-point, the undistorted cell's lowest empty orbital is 49% on Cd, 41% on Te and 10% on Be, counting only what lies within spheres about the atoms, which would miss much of it if it is s-like.", "No self-trapped electron was found. From the likeliest starting structure it spread too far to count as localised in both functionals, even when the forces that it exerts on the atoms were artificially increased. So the trapping energy is given as 0. A large polaron, wider than the cell, isn't ruled out."]}, "run_times": {"this_property": ["Our DFT code, r²SCAN single point, 2 runs (8 atoms): 8 s (36 k-points) and 11 s (147 k-points) on 4 vCPUs (AMD EPYC).", "Our DFT code, r²SCAN single point with band energies, 2 runs (8 atoms, 36 k-points): 7 s (bands at 3 k-points) and 16 s (bands at 39 k-points) on 4 vCPUs (AMD EPYC).", "Our DFT code, r²SCAN DFPT Γ-point phonons, permittivity and Born charges with their ground state (8 atoms, 75 k-points, 6×6×6 k-mesh for the density and further k-points of its own for the field's response): 51 s on 16 vCPUs (AMD EPYC).", "pydefect, finite-size charge corrections: 2 s on 4 vCPUs (AMD EPYC)."]}}